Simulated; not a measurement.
{"formula": "Cu15Au4Ge", "space_group": "P4/mmm", "property": "plasma frequency and Fermi velocity", "method": {"name": "r²SCAN", "program": "The DFT code and BoltzTraP2 26.3.1", "known_error": "In our tests on 28 metals, its plasma frequencies missed the measured ones by 13% in the median and were mostly too high, most of all in the magnets Fe and FeSn, at 1.7 and 2.6 times the measured."}, "notes": ["BoltzTraP2 interpolated the bands from 3731 irreducible k-points. The sums over the Fermi surface are at 300 K, without spin–orbit coupling. The plasma frequency is Drude's, unscreened. All electrons are taken to have one mean free path λ, which isn't calculated. Correlations that make electrons heavier are left out."], "values": {"plasma_frequency_eV": 6.98, "rms_fermi_velocity_1e5_m_per_s": 8.91, "resistivity_times_mean_free_path_1e-16_ohm_m2": 9.6, "lowest_plasma_frequency_eV": 6.55, "highest_plasma_frequency_eV": 7.18, "resistivity_times_mean_free_path_along_best_axis_1e-16_ohm_m2": 9.02, "resistivity_times_mean_free_path_along_worst_axis_1e-16_ohm_m2": 11.0}, "structure": {"cell": {"a": 3.725, "c": 18.594}, "sites": [["Cu", "1a", 0, 0, 0], ["Cu", "2e", 0, 0.5, 0.5], ["Cu", "2g", 0, 0, 0.1956], ["Cu", "2g", 0, 0, 0.3989], ["Cu", "4i", 0, 0.5, 0.0953], ["Cu", "4i", 0, 0.5, 0.2983], ["Au", "2h", 0.5, 0.5, 0.1984], ["Au", "2h", 0.5, 0.5, 0.3993], ["Ge", "1c", 0.5, 0.5, 0]], "relaxed_in": "r²SCAN", "starting_structure": "a calculated one from the Alexandria database"}, "ground_state": {"method": "r²SCAN", "program": "dft", "energy_above_hull_meV_per_atom": 10, "magnetic_order": "none"}, "notes_on_the_results": {"notes": ["The plasma frequency is 7.18 eV in the ab plane and 6.55 along c, with a root mean square of 6.98. On their own k-mesh, these sums have 0.30 states per eV and atom at the Fermi level.", "The resistivity times λ is 9.02 × 10⁻¹⁶ Ω m² in the ab plane and 11.0 along c, with a harmonic mean of 9.60."]}, "run_times": {"this_property": ["r²SCAN single point with band energies, 21 runs (20 atoms, 256 k-points): from 20 s (bands at 45 k-points) to 2.3 min (bands at 320 k-points) on 16 vCPUs (Intel Xeon), summing to 33 min.", "BoltzTraP2, band interpolation and Boltzmann transport, 5 runs (20 atoms, 12 bands): from 7 s (45 irreducible k-points) to 27 s (1,368 irreducible k-points) on 4 vCPUs, summing to 84 s.", "BoltzTraP2, band interpolation and Boltzmann transport (20 atoms, 12 bands, 3,731 irreducible k-points): 87 s on 32 vCPUs (AMD EPYC).", "Together these used 9.6 vCPU-hours."]}}